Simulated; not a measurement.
{"material": "amorphous As₅₀Te₄₀Se₁₀", "nominal_atomic_percent": {"As": 50.0, "Se": 10.0, "Te": 40.0}, "how_its_cells_were_made": "A learned potential (a NEP) cooled 6 melts of about 100 atoms (starting temperature 1200 K) at 0.7 K/ps, under 0.3 GPa, and another, PET-MAD, annealed them. VASP, in r²SCAN+rVV10 without spin, then relaxed each glass's atoms and volume at 0 K. The melts were cooled under a load, which was chosen to bring six trial glasses near their measured densities. So fast a quench leaves more disorder than a real glass has, and the composition may really crystallise or unmix.", "cell": "Number 2 of 6. One cell's values scatter about the glass's.", "atoms_in_the_cell": {"As": 50, "Se": 10, "Te": 40}, "structure": {"method": "A learned potential's quench, last relaxed in r²SCAN+rVV10 by our DFT code.", "cubic_cell_side_angstrom": 14.527, "positions_angstrom": {"As": [[5.16, 12.97, 13.61], [12.76, 0.87, 10.28], [2.23, 2.51, 6.63], [3.91, 10.01, 4.12], [4.93, 10.16, 1.83], [11.57, 10.67, 10.27], [1.0, 9.77, 13.95], [8.45, 9.81, 0.08], [11.09, 6.11, 0.19], [5.67, 14.06, 6.87], [7.64, 2.59, 6.73], [6.98, 10.57, 8.91], [7.77, 11.05, 11.22], [10.6, 5.75, 8.33], [0.38, 2.05, 2.13], [10.61, 12.42, 4.54], [12.79, 11.16, 12.38], [13.88, 6.25, 10.07], [13.5, 8.85, 12.86], [0.09, 8.56, 10.61], [13.98, 1.85, 12.24], [3.69, 9.81, 10.22], [3.24, 4.79, 6.58], [7.39, 13.61, 0.09], [12.5, 3.84, 12.47], [2.11, 3.59, 9.88], [7.78, 0.1, 12.37], [14.46, 0.82, 8.45], [5.81, 1.37, 11.41], [3.93, 4.27, 3.63], [3.95, 3.1, 1.4], [9.01, 14.3, 5.27], [0.94, 11.15, 2.79], [8.18, 4.41, 10.5], [10.26, 14.2, 7.46], [6.63, 7.81, 11.56], [7.2, 6.59, 2.97], [1.61, 5.25, 3.4], [4.74, 6.64, 3.4], [9.46, 2.29, 10.21], [6.72, 3.47, 12.33], [11.72, 2.96, 9.41], [0.38, 3.22, 8.11], [12.09, 13.34, 2.63], [5.63, 8.51, 9.36], [14.1, 11.33, 0.75], [10.53, 9.74, 7.36], [7.53, 4.19, 3.51], [3.64, 2.09, 8.65], [7.23, 7.01, 0.51]], "Se": [[7.27, 12.61, 5.77], [5.76, 1.89, 5.49], [11.54, 6.78, 10.32], [8.79, 5.36, 14.15], [2.79, 5.67, 8.82], [0.04, 3.53, 4.01], [12.02, 12.69, 6.42], [12.14, 3.93, 0.34], [14.31, 5.42, 12.3], [1.57, 6.23, 5.6]], "Te": [[3.81, 12.47, 1.27], [9.12, 8.84, 11.58], [7.38, 11.04, 2.24], [1.56, 11.51, 6.77], [1.22, 7.89, 1.28], [13.53, 11.88, 8.96], [12.75, 0.26, 13.91], [9.85, 9.89, 4.83], [5.35, 6.92, 5.96], [2.4, 7.83, 11.59], [5.46, 9.66, 12.92], [4.82, 5.91, 0.05], [13.01, 8.76, 7.21], [7.47, 0.57, 8.5], [6.65, 0.47, 2.24], [14.39, 13.26, 3.91], [6.19, 9.45, 5.3], [2.14, 0.21, 9.78], [2.52, 9.21, 7.83], [5.17, 12.41, 9.24], [2.77, 1.1, 2.73], [9.88, 12.66, 10.73], [14.14, 8.9, 3.29], [11.3, 1.11, 3.33], [9.64, 1.92, 12.82], [0.69, 13.51, 14.34], [4.07, 0.82, 13.34], [10.36, 11.67, 13.92], [11.41, 2.02, 6.95], [7.65, 2.9, 1.24], [6.7, 4.53, 8.36], [10.87, 9.64, 1.24], [0.56, 12.22, 11.29], [10.99, 6.64, 2.76], [8.95, 7.62, 7.51], [3.54, 12.45, 5.01], [1.57, 3.67, 0.37], [12.48, 6.15, 6.54], [10.07, 4.43, 4.16], [4.68, 5.1, 11.93]]}}, "density": {"method": "The volume that VASP's r²SCAN+rVV10 gave after the learned potential's quench.", "known_error": "It was about 4% under the measured density in 32 chalcogenide glasses and films.", "g_per_cm3": 5.22}, "thermal_conductivity": {"method": "Calculated by the harmonic theory of Allen and Feldman, in r²SCAN+rVV10 without spin, by our plane-wave PAW DFT code. That relaxed the cell's atoms again at its volume, to 0.003 eV/Å, and found its force constants by perturbation theory, at 300 eV and Γ. They were interpolated to 4×4×4 wavevectors. The long-ranged forces of the Born charges are left out in this cell, where the filled and empty levels at that k-point, which may be a defect's, lie within 0.5 eV, and the levels there are smeared by 0.05 eV. A mode's diffusivity sums its couplings to the others by the heat flux, and we gave that sum's delta function a Gaussian's standard deviation of 0.33 meV, which is four spacings of the lower half of the modes. The modes have Bose–Einstein statistics, and the structure is frozen at every temperature. Anharmonicity, the long free paths of sound waves, any electrons' heat and a film's interfaces are left out.", "known_error": "It usually reads low, and it failed its check on changes. For about 35 chalcogenide glasses and films at room temperature, it gave a median of about 0.75 of the measured value, and 0.6 to 1.15 for eight in ten. Most bulk selenides read about 0.7, as did Ge₂Sb₂Te₅, the best-measured film, while one laboratory's films and two Te-rich glasses mostly read high. It followed the changes among bulk Ge–Ga–Se glasses, but among like tellurides it did worse than assuming none. Other temperatures are unchecked, and many such glasses soften or crystallise below 600 K.", "at_300_k_w_per_m_k": 0.124, "along_x_y_and_z_at_300_k_w_per_m_k": [0.124, 0.117, 0.13], "by_temperature_w_per_m_k": {"100 K": 0.116, "150 K": 0.12, "200 K": 0.122, "250 K": 0.123, "300 K": 0.124, "400 K": 0.124, "500 K": 0.124, "600 K": 0.124}}, "run_times": ["r²SCAN+rVV10 relaxation, perturbation theory and Allen–Feldman sums in our DFT code (100 atoms): 1,092 s on 16 vCPUs (AMD EPYC)."]}